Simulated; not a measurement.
{"formula": "RuP4", "space_group": "P-1", "property": "point defect", "of": {"defect": "Ge on P's site", "site": ["P", "2i", 0.2059, 0.7042, 0.8759]}, "method": {"name": "HSE06 supercell at one k-point, with the atoms held where r²SCAN left them after a search in PBEsol, and corrected for its size", "program": "VASP 6.6.1, with our DFT code for the band gap and the permittivities, and pydefect 0.10.1 for the correction"}, "notes": ["Charges from +1 to −1 were calculated, in a supercell of 75 atoms whose images lie 10.2 Å apart. There, at one mean-value k-point, away from Γ, VASP relaxed ten defect structures with PBEsol, and then, with r²SCAN, the best at each charge that the defect held. A relaxation stops, often at its first step in the second functional, once it is predicted to gain under 4 meV more in the first or 8 meV in the second, and that gain is counted. One that runs out of steps may have up to 50 meV left. The size correction (after Kumagai and Oba) uses a static permittivity of 17.8 to 19.6 by axis. Of three sites it is on the one that is lowest at a charge of −1, by 0.06 and 0.31 eV in PBEsol. Its other charges were started only there, and on another site its levels may differ. Of the six sites that P has, only three were calculated.", "This method has missed carriers that trap themselves on low-spin Co in its oxides, so it may miss one on Ru here, and a level near a band edge may in truth be deeper.", "Only the nearest neighbours are listed, so longer bonds may be left out.", "The remaining notes are on the crystal's structure and ground state.", "The gap in r²SCAN is typically 20 to 30% too narrow, by our tests."], "caution": "Some of these results are doubtful; see the notes after them.", "values": {"host_band_gap_eV": 1.93, "stable_charges": [0, -1], "further_charges_may_be_stable": true, "transition_levels": [{"charges": "0/-1", "above_valence_band_eV": null, "below_conduction_band_eV": null}]}, "structure": {"cell": {"a": 4.732, "b": 7.17, "c": 7.548, "alpha": 111.1, "beta": 90.37, "gamma": 100.52}, "sites": [["Ru", "1a", 0, 0, 0], ["Ru", "2i", 0.0587, 0.6265, 0.3291], ["P", "2i", 0.1787, 0.1616, 0.7849], ["P", "2i", 0.2059, 0.7042, 0.8759], ["P", "2i", 0.273, 0.4272, 0.4508], ["P", "2i", 0.3409, 0.914, 0.5625], ["P", "2i", 0.3912, 0.1691, 0.2316], ["P", "2i", 0.4016, 0.6317, 0.0993]], "relaxed_in": "r²SCAN", "starting_structure": "a measured one from the Crystallography Open Database"}, "ground_state": {"method": "r²SCAN", "program": "our DFT code", "energy_above_hull_meV_per_atom": 0, "magnetic_order": "none"}, "notes_on_the_results": {"notes": ["VASP then ran HSE06 on three of the defect's structures and on the perfect cell, with the atoms held. Those are the states that were stable in r²SCAN or might become so, and the hybrid hasn't tested any other charge. The valence-band top is the perfect cell's highest level, moved by r²SCAN's step from its k-point to the true top, and the gap of 1.9 eV is HSE06's by our DFT code.", "A carrier is widely spread in the hybrid. In so small a cell its exchange with itself and the size correction then make its level too deep, so that isn't settled. In our tests such acceptors came out 0.15 to 0.35 eV deeper than measured.", "A charge of +1 isn't counted, since its last carriers are probably the band's own, which only so small a cell holds near the defect.", "As the Fermi level rises through the gap, the defect's charge seems to go from +1 to 0, then −1. (+1/0) isn't settled, and came out 0.16 eV above the valence-band top and 1.76 eV below the conduction-band bottom. (0/−1) isn't settled, and came out 0.36 eV above the valence-band top and 1.56 eV below the conduction-band bottom.", "Counting from the valence-band top, the study from r²SCAN's energies, in the same gap, has (0/−1) at 0.18 eV.", "At a charge of −1, it has 2 P at 2.28 to 2.36 Å and 2 Ru at 2.45 to 2.48 Å, where P had 2 P at 2.18 to 2.24 Å and 2 Ru at 2.38 to 2.42 Å. At a charge of 0, with one unpaired electron and 45% of the atoms' spin on two Ru, it has 2 P at 2.34 Å and 2 Ru at 2.42 to 2.49 Å, where P had 2 P at 2.18 to 2.24 Å and 2 Ru at 2.38 to 2.42 Å. At a charge of +1, it has 2 P at 2.34 to 2.38 Å and 2 Ru at 2.37 to 2.48 Å, where P had 2 P at 2.18 to 2.24 Å and 2 Ru at 2.38 to 2.42 Å.", "At a charge of +1 and 0 a carrier has a wide orbital, which in so small a cell gains up to 0.11 eV too much by exchange with itself, so it may be bound that much less."], "on_the_method": {"known_error": "Only two deep acceptors' levels were checked, which were 0.06 and 0.13 eV deeper than measured."}}, "run_times": {"this_property": ["Our DFT code, r²SCAN single point (15 atoms, 45 k-points): 9 s on 4 vCPUs (AMD EPYC).", "Our DFT code, HSE06 single point with band energies (15 atoms, 72 k-points, bands at 8 k-points): 4.9 min on 16 vCPUs (AMD EPYC).", "Our DFT code, r²SCAN single point with band energies (15 atoms, 96 k-points, bands at 4 k-points): 10 s on 16 vCPUs (Intel Xeon).", "Our DFT code, r²SCAN DFPT Γ-point phonons, permittivity and Born charges with their ground state (15 atoms, 72 k-points, 240-point k-mesh for the density and further k-points of its own for the field's response): 2.2 min on 16 vCPUs (AMD EPYC).", "pydefect, finite-size charge corrections, 12 runs: 2 to 4 s each on 4 vCPUs (AMD EPYC), summing to 32 s.", "Its runs, timed or not, include those on the perfect crystal, and the semilocal search for the defect's structures."]}}